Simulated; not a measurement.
{"material": "amorphous La₀.₆Si₀.₄O₁.₇ on GaN", "family": "amorphous insulators on GaN and silicon carbide", "design": {"channel": "GaN", "host": "La", "guest": "Si", "share": 0.4, "nitrogen": 0}, "what": "one periodic stack of amorphous La₀.₆Si₀.₄O₁.₇ and GaN(0001), with two interfaces", "formula": "Ga120La24H18N120O77Si16", "method": "Quenched from the melt with the learned potential PET-MAD, and partly relaxed in r²SCAN with the channel's inner planes held. The barriers use this stack's line-up, HSE06 edges for the channel, and dielectric-dependent PBE0 edges for the vibrating glass. The channel is two mirrored halves, whose backs are capped with hydrogen and face each other across a gap.", "check_against_measurements": {"summary": "Barriers for holes were compared with 18 photoemission values from three groups, mostly of simple oxides on GaN. A change of insulator within one group's values was 0.63 eV off, against 1.03 eV for predicting no change, but among the metal oxides alone it was hardly better than predicting no change. Barriers for electrons failed the same check (1.6 eV off, no better than no change), and oxynitrides, the interface's own dipole and the other properties are unchecked.", "properties": {"barrier for holes": {"bar": "missed, with an error in a change of 0.63 eV, where 0.5 was allowed and predicting no change gives 1.03", "least_change_taken_as_resolved": "0.65 eV"}}, "failed": {"barrier for electrons": "an error in a change of 1.63 eV, against a bar of 0.50 and 1.60 for predicting no change"}}, "known_limit": "Against 12 measured cases on GaN and SiC, ten of this method's conduction edges were within about 0.8 eV, as often high as low. MgO's was about 3 eV too low, and that of an oxide of Al and Ti 1.5 eV too high. So a change in the barrier for electrons between insulators was no better than predicting none.", "caveats": ["By our own rule, a cell is partly crystallised if its cations' strongest Bragg peak is over half a perfect crystal's. Glassy ones have 0.15 to 0.4 of it, and some lie between.", "The hybrid's gaps of these glasses can miss those of real films by about 2 eV either way. Silica's is 9.9 eV against a measured 8.9 (Afanas'ev and Stesmans, 2000), and MgO's barriers on GaN are 2.3 eV for holes and 0.1 for electrons, against a measured 1.2 and 2.8 (Supardan and colleagues, 2019)."], "against_photoemission": "This very pair wasn't compared. In the check's La₂O₃ on GaN, the barrier for holes is 0.97 eV below one group's measured value. This design may miss by another amount.", "quench_ps": 13.8, "partly_crystallised": false, "strongest_bragg_peak_of_the_cations": 0.195, "barriers_ev": {"electrons": 2.371, "holes": 0.986}, "r2scan_gap_at_one_k_point_ev": 2.331, "largest_force_left_ev_angstrom": 0.065, "structure_from_learned_potential": {"lattice_angstrom": [[9.567, 5.524, 0.0], [-9.567, 5.524, 0.0], [0.0, 0.0, 47.6]], "sites_fractional": [["Ga", 0.9975, 0.4972, 0.591], ["Ga", 0.1757, 0.8383, 0.5884], ["Ga", 0.0002, 0.9959, 0.5907], ["Ga", 0.1659, 0.3322, 0.5851], ["Ga", 0.3336, 0.6658, 0.5873], ["Ga", 0.334, 0.1665, 0.5898], ["Ga", 0.4958, 0.4976, 0.5873], ["Ga", 0.6659, 0.8327, 0.5906], ["Ga", 0.5027, 0.0023, 0.588], ["Ga", 0.6685, 0.3329, 0.5913], ["Ga", 0.8371, 0.6673, 0.5876], ["Ga", 0.8399, 0.1658, 0.5899], ["N", 0.1658, 0.6662, 0.5763], ["N", 0.3376, 0.0037, 0.5745], ["N", 0.165, 0.1617, 0.5762], ["N", 0.3338, 0.5004, 0.5736], ["N", 0.501, 0.834, 0.5761], ["N", 0.5012, 0.3325, 0.5766], ["N", 0.6662, 0.6658, 0.5766], ["N", 0.8347, 0.9961, 0.5766], ["N", 0.6725, 0.1685, 0.5767], ["N", 0.8321, 0.4983, 0.5761], ["N", 0.0057, 0.8343, 0.5761], ["N", 0.9992, 0.3338, 0.5752], ["Ga", 0.1657, 0.6661, 0.535], ["Ga", 0.3339, 0.0006, 0.5342], ["Ga", 0.1664, 0.1648, 0.5348], ["Ga", 0.3337, 0.5004, 0.5334], ["Ga", 0.5006, 0.8337, 0.5348], ["Ga", 0.5005, 0.3326, 0.5351], ["Ga", 0.6666, 0.667, 0.5349], ["Ga", 0.8337, 0.9996, 0.5353], ["Ga", 0.668, 0.1676, 0.5353], ["Ga", 0.8331, 0.4991, 0.5351], ["Ga", 0.0012, 0.8341, 0.5348], ["Ga", 0.9989, 0.3336, 0.5345], ["N", 0.0, 0.5, 0.5214], ["N", 0.1667, 0.8333, 0.5214], ["N", 0.0, 0.0, 0.5214], ["N", 0.1667, 0.3333, 0.5214], ["N", 0.3333, 0.6667, 0.5214], ["N", 0.3333, 0.1667, 0.5214], ["N", 0.5, 0.5, 0.5214], ["N", 0.6667, 0.8333, 0.5214], ["N", 0.5, 0.0, 0.5214], ["N", 0.6667, 0.3333, 0.5214], ["N", 0.8333, 0.6667, 0.5214], ["N", 0.8333, 0.1667, 0.5214], ["Ga", 0.0, 0.5, 0.4803], ["Ga", 0.1667, 0.8333, 0.4803], ["Ga", 0.0, 0.0, 0.4803], ["Ga", 0.1667, 0.3333, 0.4803], ["Ga", 0.3333, 0.6667, 0.4803], ["Ga", 0.3333, 0.1667, 0.4803], ["Ga", 0.5, 0.5, 0.4803], ["Ga", 0.6667, 0.8333, 0.4803], ["Ga", 0.5, 0.0, 0.4803], ["Ga", 0.6667, 0.3333, 0.4803], ["Ga", 0.8333, 0.6667, 0.4803], ["Ga", 0.8333, 0.1667, 0.4803], ["N", 0.1667, 0.6667, 0.4669], ["N", 0.3333, 1.0, 0.4669], ["N", 0.1667, 0.1667, 0.4669], ["N", 0.3333, 0.5, 0.4669], ["N", 0.5, 0.8333, 0.4669], ["N", 0.5, 0.3333, 0.4669], ["N", 0.6667, 0.6667, 0.4669], ["N", 0.8333, 1.0, 0.4669], ["N", 0.6667, 0.1667, 0.4669], ["N", 0.8333, 0.5, 0.4669], ["N", 0.0, 0.8333, 0.4669], ["N", 1.0, 0.3333, 0.4669], ["Ga", 0.1667, 0.6667, 0.4258], ["Ga", 0.3333, 1.0, 0.4258], ["Ga", 0.1667, 0.1667, 0.4258], ["Ga", 0.3333, 0.5, 0.4258], ["Ga", 0.5, 0.8333, 0.4258], ["Ga", 0.5, 0.3333, 0.4258], ["Ga", 0.6667, 0.6667, 0.4258], ["Ga", 0.8333, 1.0, 0.4258], ["Ga", 0.6667, 0.1667, 0.4258], ["Ga", 0.8333, 0.5, 0.4258], ["Ga", 0.0, 0.8333, 0.4258], ["Ga", 1.0, 0.3333, 0.4258], ["N", 0.0, 0.5, 0.4123], ["N", 0.1667, 0.8333, 0.4123], ["N", 0.0, 0.0, 0.4123], ["N", 0.1667, 0.3333, 0.4123], ["N", 0.3333, 0.6667, 0.4123], ["N", 0.3333, 0.1667, 0.4123], ["N", 0.5, 0.5, 0.4123], ["N", 0.6667, 0.8333, 0.4123], ["N", 0.5, 0.0, 0.4123], ["N", 0.6667, 0.3333, 0.4123], ["N", 0.8333, 0.6667, 0.4123], ["N", 0.8333, 0.1667, 0.4123], ["Ga", 0.0, 0.5, 0.3712], ["Ga", 0.1667, 0.8333, 0.3712], ["Ga", 0.0, 0.0, 0.3712], ["Ga", 0.1667, 0.3333, 0.3712], ["Ga", 0.3333, 0.6667, 0.3712], ["Ga", 0.3333, 0.1667, 0.3712], ["Ga", 0.5, 0.5, 0.3712], ["Ga", 0.6667, 0.8333, 0.3712], ["Ga", 0.5, 0.0, 0.3712], ["Ga", 0.6667, 0.3333, 0.3712], ["Ga", 0.8333, 0.6667, 0.3712], ["Ga", 0.8333, 0.1667, 0.3712], ["N", 0.1667, 0.6667, 0.3577], ["N", 0.3333, 1.0, 0.3577], ["N", 0.1667, 0.1667, 0.3577], ["N", 0.3333, 0.5, 0.3577], ["N", 0.5, 0.8333, 0.3577], ["N", 0.5, 0.3333, 0.3577], ["N", 0.6667, 0.6667, 0.3577], ["N", 0.8333, 1.0, 0.3577], ["N", 0.6667, 0.1667, 0.3577], ["N", 0.8333, 0.5, 0.3577], ["N", 0.0, 0.8333, 0.3577], ["N", 1.0, 0.3333, 0.3577], ["H", 0.3333, 1.0, 0.3363], ["H", 0.1667, 0.1667, 0.3363], ["H", 0.3333, 0.5, 0.3363], ["H", 0.5, 0.8333, 0.3363], ["H", 0.6667, 0.6667, 0.3363], ["H", 0.6667, 0.1667, 0.3363], ["H", 0.8333, 0.5, 0.3363], ["H", 0.0, 0.8333, 0.3363], ["H", 1.0, 0.3333, 0.3363], ["Ga", 0.9981, 0.5002, 0.003], ["Ga", 0.1638, 0.831, 0.0011], ["Ga", 0.9901, 0.9891, 0.9985], ["Ga", 0.1697, 0.339, 0.9999], ["Ga", 0.3306, 0.6648, 0.0048], ["Ga", 0.3317, 0.1625, 0.9997], ["Ga", 0.5025, 0.4938, 0.9984], ["Ga", 0.6646, 0.8288, 0.0017], ["Ga", 0.5003, 0.9967, 0.0011], ["Ga", 0.6639, 0.3282, 0.003], ["Ga", 0.8314, 0.6591, 0.0012], ["Ga", 0.8394, 0.1695, 0.9971], ["N", 0.1655, 0.6676, 0.0156], ["N", 0.3331, 0.9981, 0.0137], ["N", 0.1606, 0.1624, 0.0104], ["N", 0.3387, 0.4999, 0.0135], ["N", 0.5001, 0.8306, 0.0146], ["N", 0.4957, 0.3282, 0.0146], ["N", 0.6635, 0.6609, 0.0138], ["N", 0.8316, 0.9998, 0.0128], ["N", 0.6692, 0.1615, 0.0129], ["N", 0.8275, 0.4951, 0.0156], ["N", 0.9984, 0.8304, 0.0135], ["N", 0.0026, 0.3333, 0.0138], ["Ga", 0.166, 0.6671, 0.0559], ["Ga", 0.3336, 0.0002, 0.0547], ["Ga", 0.1656, 0.1658, 0.0535], ["Ga", 0.3347, 0.4992, 0.0548], ["Ga", 0.5009, 0.8336, 0.0555], ["Ga", 0.4993, 0.3331, 0.055], ["Ga", 0.6657, 0.6651, 0.0546], ["Ga", 0.8337, 0.001, 0.0541], ["Ga", 0.6679, 0.1658, 0.0544], ["Ga", 0.8324, 0.4998, 0.0557], ["Ga", 0.9998, 0.8333, 0.0546], ["Ga", 0.0, 0.3326, 0.0546], ["N", 0.0, 0.5, 0.068], ["N", 0.1667, 0.8333, 0.068], ["N", 0.0, 0.0, 0.068], ["N", 0.1667, 0.3333, 0.068], ["N", 0.3333, 0.6667, 0.068], ["N", 0.3333, 0.1667, 0.068], ["N", 0.5, 0.5, 0.068], ["N", 0.6667, 0.8333, 0.068], ["N", 0.5, 0.0, 0.068], ["N", 0.6667, 0.3333, 0.068], ["N", 0.8333, 0.6667, 0.068], ["N", 0.8333, 0.1667, 0.068], ["Ga", 0.0, 0.5, 0.1091], ["Ga", 0.1667, 0.8333, 0.1091], ["Ga", 0.0, 0.0, 0.1091], ["Ga", 0.1667, 0.3333, 0.1091], ["Ga", 0.3333, 0.6667, 0.1091], ["Ga", 0.3333, 0.1667, 0.1091], ["Ga", 0.5, 0.5, 0.1091], ["Ga", 0.6667, 0.8333, 0.1091], ["Ga", 0.5, 0.0, 0.1091], ["Ga", 0.6667, 0.3333, 0.1091], ["Ga", 0.8333, 0.6667, 0.1091], ["Ga", 0.8333, 0.1667, 0.1091], ["N", 0.1667, 0.6667, 0.1226], ["N", 0.3333, 1.0, 0.1226], ["N", 0.1667, 0.1667, 0.1226], ["N", 0.3333, 0.5, 0.1226], ["N", 0.5, 0.8333, 0.1226], ["N", 0.5, 0.3333, 0.1226], ["N", 0.6667, 0.6667, 0.1226], ["N", 0.8333, 1.0, 0.1226], ["N", 0.6667, 0.1667, 0.1226], ["N", 0.8333, 0.5, 0.1226], ["N", 0.0, 0.8333, 0.1226], ["N", 1.0, 0.3333, 0.1226], ["Ga", 0.1667, 0.6667, 0.1637], ["Ga", 0.3333, 1.0, 0.1637], ["Ga", 0.1667, 0.1667, 0.1637], ["Ga", 0.3333, 0.5, 0.1637], ["Ga", 0.5, 0.8333, 0.1637], ["Ga", 0.5, 0.3333, 0.1637], ["Ga", 0.6667, 0.6667, 0.1637], ["Ga", 0.8333, 1.0, 0.1637], ["Ga", 0.6667, 0.1667, 0.1637], ["Ga", 0.8333, 0.5, 0.1637], ["Ga", 0.0, 0.8333, 0.1637], ["Ga", 1.0, 0.3333, 0.1637], ["N", 0.0, 0.5, 0.1771], ["N", 0.1667, 0.8333, 0.1771], ["N", 0.0, 0.0, 0.1771], ["N", 0.1667, 0.3333, 0.1771], ["N", 0.3333, 0.6667, 0.1771], ["N", 0.3333, 0.1667, 0.1771], ["N", 0.5, 0.5, 0.1771], ["N", 0.6667, 0.8333, 0.1771], ["N", 0.5, 0.0, 0.1771], ["N", 0.6667, 0.3333, 0.1771], ["N", 0.8333, 0.6667, 0.1771], ["N", 0.8333, 0.1667, 0.1771], ["Ga", 0.0, 0.5, 0.2183], ["Ga", 0.1667, 0.8333, 0.2183], ["Ga", 0.0, 0.0, 0.2183], ["Ga", 0.1667, 0.3333, 0.2183], ["Ga", 0.3333, 0.6667, 0.2183], ["Ga", 0.3333, 0.1667, 0.2183], ["Ga", 0.5, 0.5, 0.2183], ["Ga", 0.6667, 0.8333, 0.2183], ["Ga", 0.5, 0.0, 0.2183], ["Ga", 0.6667, 0.3333, 0.2183], ["Ga", 0.8333, 0.6667, 0.2183], ["Ga", 0.8333, 0.1667, 0.2183], ["N", 0.1667, 0.6667, 0.2317], ["N", 0.3333, 1.0, 0.2317], ["N", 0.1667, 0.1667, 0.2317], ["N", 0.3333, 0.5, 0.2317], ["N", 0.5, 0.8333, 0.2317], ["N", 0.5, 0.3333, 0.2317], ["N", 0.6667, 0.6667, 0.2317], ["N", 0.8333, 1.0, 0.2317], ["N", 0.6667, 0.1667, 0.2317], ["N", 0.8333, 0.5, 0.2317], ["N", 0.0, 0.8333, 0.2317], ["N", 1.0, 0.3333, 0.2317], ["H", 0.3333, 1.0, 0.2531], ["H", 0.1667, 0.1667, 0.2531], ["H", 0.3333, 0.5, 0.2531], ["H", 0.5, 0.8333, 0.2531], ["H", 0.6667, 0.6667, 0.2531], ["H", 0.6667, 0.1667, 0.2531], ["H", 0.8333, 0.5, 0.2531], ["H", 0.0, 0.8333, 0.2531], ["H", 1.0, 0.3333, 0.2531], ["O", 0.0641, 0.1582, 0.7526], ["O", 0.1788, 0.2, 0.8092], ["La", 0.4032, 0.165, 0.7135], ["O", 0.9416, 0.4703, 0.7825], ["Si", 0.8818, 0.2205, 0.831], ["O", 0.1119, 0.6423, 0.7037], ["O", 0.545, 0.659, 0.6728], ["La", 0.4718, 0.4706, 0.8996], ["O", 0.7726, 0.1825, 0.7403], ["O", 0.3831, 0.8626, 0.7847], ["Si", 0.5021, 0.3063, 0.9504], ["O", 0.5317, 0.378, 0.6926], ["O", 0.3543, 0.1751, 0.9611], ["O", 0.9959, 0.9723, 0.6306], ["Si", 0.5907, 0.4939, 0.8351], ["O", 0.7139, 0.5793, 0.8588], ["O", 0.6581, 0.454, 0.8092], ["O", 0.162, 0.0048, 0.7304], ["O", 0.8309, 0.0924, 0.855], ["La", 0.7503, 0.96, 0.7283], ["La", 0.7141, 0.2449, 0.7806], ["O", 0.1428, 0.6782, 0.811], ["O", 0.5094, 0.1025, 0.8111], ["Si", 0.2483, 0.5299, 0.9431], ["La", 0.032, 0.9738, 0.7891], ["O", 0.8209, 0.6697, 0.963], ["La", 0.9652, 0.413, 0.7245], ["O", 0.2046, 0.3886, 0.9613], ["O", 0.9951, 0.9406, 0.8376], ["La", 0.7041, 0.1683, 0.6563], ["O", 0.9781, 0.5195, 0.9666], ["O", 0.9458, 0.9447, 0.9589], ["O", 0.3066, 0.6067, 0.7849], ["O", 0.5815, 0.7717, 0.8709], ["La", 0.315, 0.7201, 0.7377], ["O", 0.6392, 0.0923, 0.8914], ["O", 0.2173, 0.3091, 0.8965], ["La", 0.0452, 0.2072, 0.662], ["O", 0.9686, 0.0401, 0.7027], ["O", 0.8162, 0.5441, 0.734], ["Si", 0.3174, 0.4893, 0.6372], ["O", 0.2577, 0.4649, 0.669], ["O", 0.3323, 0.1426, 0.6283], ["O", 0.81, 0.0114, 0.906], ["La", 0.0428, 0.1623, 0.9292], ["O", 0.9132, 0.2857, 0.6836], ["La", 0.8531, 0.3836, 0.9357], ["O", 0.5235, 0.3072, 0.9166], ["O", 0.9921, 0.4987, 0.6289], ["Si", 0.4745, 0.6722, 0.8469], ["O", 0.8033, 0.8032, 0.669], ["Si", 0.306, 0.7225, 0.8043], ["Si", 0.9291, 0.8235, 0.6472], ["La", 0.1857, 0.158, 0.8548], ["O", 0.3341, 0.8251, 0.9184], ["O", 0.2033, 0.4794, 0.7344], ["O", 0.5485, 0.6129, 0.8243], ["Si", 0.8023, 0.7928, 0.9497], ["O", 0.4678, 0.0959, 0.7572], ["O", 0.6724, 0.9459, 0.6797], ["La", 0.8947, 0.5459, 0.8377], ["O", 0.3888, 0.5948, 0.924], ["O", 0.6393, 0.3074, 0.9643], ["O", 0.9251, 0.6929, 0.7961], ["La", 0.154, 0.8588, 0.8976], ["O", 0.2258, 0.8662, 0.6272], ["O", 0.4592, 0.4861, 0.627], ["O", 0.8605, 0.1621, 0.6284], ["O", 0.0253, 0.7916, 0.6678], ["La", 0.646, 0.5047, 0.655], ["O", 0.1892, 0.8421, 0.9618], ["La", 0.9871, 0.7664, 0.7172], ["O", 0.0354, 0.6385, 0.8755], ["Si", 0.319, 0.8269, 0.9519], ["O", 0.8722, 0.1989, 0.9591], ["O", 0.4739, 0.9413, 0.963], ["O", 0.7828, 0.2922, 0.8375], ["O", 0.3968, 0.7503, 0.8329], ["O", 0.3594, 0.5321, 0.8618], ["La", 0.1467, 0.6564, 0.6559], ["O", 0.2975, 0.6711, 0.9646], ["La", 0.6876, 0.5934, 0.7643], ["O", 0.23, 0.2373, 0.7056], ["La", 0.1414, 0.4778, 0.8773], ["O", 0.6547, 0.8354, 0.6288], ["O", 0.1887, 0.3461, 0.6234], ["La", 0.8332, 0.8522, 0.8707], ["O", 0.3785, 0.0253, 0.6738], ["Si", 0.1028, 0.1113, 0.7233], ["O", 0.1121, 0.7208, 0.7563], ["O", 0.8463, 0.6879, 0.6264], ["La", 0.2394, 0.3685, 0.7771], ["La", 0.408, 0.497, 0.7089], ["O", 0.2421, 0.9915, 0.7937], ["O", 0.9208, 0.2763, 0.897], ["La", 0.5731, 0.854, 0.9199], ["Si", 0.3929, 0.0189, 0.7866], ["O", 0.4707, 0.356, 0.8516], ["O", 0.5052, 0.452, 0.9599], ["O", 0.3031, 0.0324, 0.8691], ["O", 0.4493, 0.424, 0.7534], ["Si", 0.3538, 0.0165, 0.6399], ["O", 0.0494, 0.9934, 0.8965], ["O", 0.6677, 0.337, 0.6304], ["O", 0.4957, 0.0221, 0.6269], ["O", 0.1174, 0.5004, 0.9243], ["Si", 0.0279, 0.6402, 0.7835], ["Si", 0.659, 0.8137, 0.6619], ["O", 0.845, 0.152, 0.8005], ["O", 0.5299, 0.7406, 0.733], ["O", 0.7512, 0.7528, 0.9174], ["O", 0.0408, 0.337, 0.8382], ["Si", 0.7971, 0.1258, 0.8869], ["La", 0.5265, 0.1642, 0.8581], ["O", 0.3242, 0.6317, 0.6259], ["O", 0.8408, 0.8267, 0.7507], ["O", 0.6724, 0.8128, 0.9627]]}, "structure_after_r2scan": {"lattice_angstrom": [[9.567, 5.524, 0.0], [-9.567, 5.524, 0.0], [0.0, 0.0, 47.6]], "sites_fractional": [["Ga", 0.9989, 0.5007, 0.5908], ["Ga", 0.1764, 0.84, 0.5885], ["Ga", 0.0006, 0.9987, 0.5903], ["Ga", 0.1667, 0.3347, 0.5852], ["Ga", 0.334, 0.6688, 0.5872], ["Ga", 0.3339, 0.168, 0.5897], ["Ga", 0.4961, 0.5, 0.5877], ["Ga", 0.6665, 0.835, 0.5906], ["Ga", 0.5032, 0.0049, 0.5883], ["Ga", 0.6685, 0.3365, 0.5917], ["Ga", 0.8374, 0.6697, 0.5879], ["Ga", 0.8387, 0.1682, 0.5903], ["N", 0.1668, 0.669, 0.5758], ["N", 0.3381, 0.0055, 0.5744], ["N", 0.1657, 0.1644, 0.576], ["N", 0.3346, 0.5029, 0.5736], ["N", 0.5019, 0.8368, 0.576], ["N", 0.5008, 0.3348, 0.5766], ["N", 0.6664, 0.6677, 0.5765], ["N", 0.8349, 0.9991, 0.5765], ["N", 0.6723, 0.1716, 0.5768], ["N", 0.8327, 0.501, 0.5761], ["N", 0.0065, 0.8366, 0.5761], ["N", 0.9996, 0.3356, 0.5753], ["Ga", 0.1659, 0.6666, 0.535], ["Ga", 0.334, 0.0007, 0.5344], ["Ga", 0.1665, 0.1652, 0.5349], ["Ga", 0.3339, 0.5007, 0.5336], ["Ga", 0.5007, 0.8342, 0.535], ["Ga", 0.5005, 0.3331, 0.5354], ["Ga", 0.6665, 0.6672, 0.5352], ["Ga", 0.8336, 0.0001, 0.5355], ["Ga", 0.668, 0.1681, 0.5356], ["Ga", 0.833, 0.4994, 0.5353], ["Ga", 0.0014, 0.8343, 0.535], ["Ga", 0.9988, 0.3338, 0.5348], ["N", 0.0, 0.5, 0.5214], ["N", 0.1667, 0.8333, 0.5214], ["N", 0.0, 0.0, 0.5214], ["N", 0.1667, 0.3333, 0.5214], ["N", 0.3333, 0.6667, 0.5214], ["N", 0.3333, 0.1667, 0.5214], ["N", 0.5, 0.5, 0.5214], ["N", 0.6667, 0.8333, 0.5214], ["N", 0.5, 0.0, 0.5214], ["N", 0.6667, 0.3333, 0.5214], ["N", 0.8333, 0.6667, 0.5214], ["N", 0.8333, 0.1667, 0.5214], ["Ga", 0.0, 0.5, 0.4803], ["Ga", 0.1667, 0.8333, 0.4803], ["Ga", 0.0, 0.0, 0.4803], ["Ga", 0.1667, 0.3333, 0.4803], ["Ga", 0.3333, 0.6667, 0.4803], ["Ga", 0.3333, 0.1667, 0.4803], ["Ga", 0.5, 0.5, 0.4803], ["Ga", 0.6667, 0.8333, 0.4803], ["Ga", 0.5, 0.0, 0.4803], ["Ga", 0.6667, 0.3333, 0.4803], ["Ga", 0.8333, 0.6667, 0.4803], ["Ga", 0.8333, 0.1667, 0.4803], ["N", 0.1667, 0.6667, 0.4669], ["N", 0.3333, 1.0, 0.4669], ["N", 0.1667, 0.1667, 0.4669], ["N", 0.3333, 0.5, 0.4669], ["N", 0.5, 0.8333, 0.4669], ["N", 0.5, 0.3333, 0.4669], ["N", 0.6667, 0.6667, 0.4669], ["N", 0.8333, 1.0, 0.4669], ["N", 0.6667, 0.1667, 0.4669], ["N", 0.8333, 0.5, 0.4669], ["N", 0.0, 0.8333, 0.4669], ["N", 1.0, 0.3333, 0.4669], ["Ga", 0.1667, 0.6667, 0.4258], ["Ga", 0.3333, 1.0, 0.4258], ["Ga", 0.1667, 0.1667, 0.4258], ["Ga", 0.3333, 0.5, 0.4258], ["Ga", 0.5, 0.8333, 0.4258], ["Ga", 0.5, 0.3333, 0.4258], ["Ga", 0.6667, 0.6667, 0.4258], ["Ga", 0.8333, 1.0, 0.4258], ["Ga", 0.6667, 0.1667, 0.4258], ["Ga", 0.8333, 0.5, 0.4258], ["Ga", 0.0, 0.8333, 0.4258], ["Ga", 1.0, 0.3333, 0.4258], ["N", 0.0, 0.5, 0.4123], ["N", 0.1667, 0.8333, 0.4123], ["N", 0.0, 0.0, 0.4123], ["N", 0.1667, 0.3333, 0.4123], ["N", 0.3333, 0.6667, 0.4123], ["N", 0.3333, 0.1667, 0.4123], ["N", 0.5, 0.5, 0.4123], ["N", 0.6667, 0.8333, 0.4123], ["N", 0.5, 0.0, 0.4123], ["N", 0.6667, 0.3333, 0.4123], ["N", 0.8333, 0.6667, 0.4123], ["N", 0.8333, 0.1667, 0.4123], ["Ga", 0.0, 0.5, 0.3712], ["Ga", 0.1667, 0.8333, 0.3712], ["Ga", 0.0, 0.0, 0.3712], ["Ga", 0.1667, 0.3333, 0.3712], ["Ga", 0.3333, 0.6667, 0.3712], ["Ga", 0.3333, 0.1667, 0.3712], ["Ga", 0.5, 0.5, 0.3712], ["Ga", 0.6667, 0.8333, 0.3712], ["Ga", 0.5, 0.0, 0.3712], ["Ga", 0.6667, 0.3333, 0.3712], ["Ga", 0.8333, 0.6667, 0.3712], ["Ga", 0.8333, 0.1667, 0.3712], ["N", 0.1667, 0.6667, 0.3577], ["N", 0.3333, 1.0, 0.3577], ["N", 0.1667, 0.1667, 0.3577], ["N", 0.3333, 0.5, 0.3577], ["N", 0.5, 0.8333, 0.3577], ["N", 0.5, 0.3333, 0.3577], ["N", 0.6667, 0.6667, 0.3577], ["N", 0.8333, 1.0, 0.3577], ["N", 0.6667, 0.1667, 0.3577], ["N", 0.8333, 0.5, 0.3577], ["N", 0.0, 0.8333, 0.3577], ["N", 1.0, 0.3333, 0.3577], ["H", 0.3333, 1.0, 0.3363], ["H", 0.1667, 0.1667, 0.3363], ["H", 0.3333, 0.5, 0.3363], ["H", 0.5, 0.8333, 0.3363], ["H", 0.6667, 0.6667, 0.3363], ["H", 0.6667, 0.1667, 0.3363], ["H", 0.8333, 0.5, 0.3363], ["H", 0.0, 0.8333, 0.3363], ["H", 1.0, 0.3333, 0.3363], ["Ga", 0.9979, 0.5012, 0.0026], ["Ga", 0.1638, 0.8309, 0.0006], ["Ga", 0.9899, 0.9894, 0.9979], ["Ga", 0.1696, 0.3399, 0.9991], ["Ga", 0.3308, 0.6653, 0.0045], ["Ga", 0.3319, 0.1627, 0.9992], ["Ga", 0.5025, 0.4938, 0.998], ["Ga", 0.664, 0.8294, 0.0015], ["Ga", 0.5003, 0.9974, 0.0009], ["Ga", 0.6635, 0.3284, 0.0026], ["Ga", 0.8311, 0.6591, 0.0004], ["Ga", 0.8393, 0.1695, 0.9969], ["N", 0.1659, 0.6682, 0.0156], ["N", 0.3329, 0.9985, 0.0136], ["N", 0.1607, 0.1631, 0.01], ["N", 0.3387, 0.5003, 0.0132], ["N", 0.4998, 0.831, 0.0146], ["N", 0.4955, 0.3284, 0.0145], ["N", 0.6634, 0.6613, 0.0136], ["N", 0.832, 0.9998, 0.0128], ["N", 0.6691, 0.1621, 0.0129], ["N", 0.8268, 0.4954, 0.0154], ["N", 0.9983, 0.8306, 0.0131], ["N", 0.003, 0.3343, 0.0136], ["Ga", 0.1659, 0.6672, 0.0557], ["Ga", 0.3334, 0.0002, 0.0544], ["Ga", 0.1654, 0.1659, 0.0532], ["Ga", 0.3347, 0.4992, 0.0545], ["Ga", 0.5008, 0.8337, 0.0553], ["Ga", 0.4993, 0.3332, 0.0547], ["Ga", 0.6656, 0.665, 0.0543], ["Ga", 0.8337, 0.0011, 0.0539], ["Ga", 0.6678, 0.1659, 0.0542], ["Ga", 0.8322, 0.4999, 0.0555], ["Ga", 0.9997, 0.8332, 0.0543], ["Ga", 0.0001, 0.3328, 0.0543], ["N", 0.0, 0.5, 0.068], ["N", 0.1667, 0.8333, 0.068], ["N", 0.0, 0.0, 0.068], ["N", 0.1667, 0.3333, 0.068], ["N", 0.3333, 0.6667, 0.068], ["N", 0.3333, 0.1667, 0.068], ["N", 0.5, 0.5, 0.068], ["N", 0.6667, 0.8333, 0.068], ["N", 0.5, 0.0, 0.068], ["N", 0.6667, 0.3333, 0.068], ["N", 0.8333, 0.6667, 0.068], ["N", 0.8333, 0.1667, 0.068], ["Ga", 0.0, 0.5, 0.1091], ["Ga", 0.1667, 0.8333, 0.1091], ["Ga", 0.0, 0.0, 0.1091], ["Ga", 0.1667, 0.3333, 0.1091], ["Ga", 0.3333, 0.6667, 0.1091], ["Ga", 0.3333, 0.1667, 0.1091], ["Ga", 0.5, 0.5, 0.1091], ["Ga", 0.6667, 0.8333, 0.1091], ["Ga", 0.5, 0.0, 0.1091], ["Ga", 0.6667, 0.3333, 0.1091], ["Ga", 0.8333, 0.6667, 0.1091], ["Ga", 0.8333, 0.1667, 0.1091], ["N", 0.1667, 0.6667, 0.1226], ["N", 0.3333, 1.0, 0.1226], ["N", 0.1667, 0.1667, 0.1226], ["N", 0.3333, 0.5, 0.1226], ["N", 0.5, 0.8333, 0.1226], ["N", 0.5, 0.3333, 0.1226], ["N", 0.6667, 0.6667, 0.1226], ["N", 0.8333, 1.0, 0.1226], ["N", 0.6667, 0.1667, 0.1226], ["N", 0.8333, 0.5, 0.1226], ["N", 0.0, 0.8333, 0.1226], ["N", 1.0, 0.3333, 0.1226], ["Ga", 0.1667, 0.6667, 0.1637], ["Ga", 0.3333, 1.0, 0.1637], ["Ga", 0.1667, 0.1667, 0.1637], ["Ga", 0.3333, 0.5, 0.1637], ["Ga", 0.5, 0.8333, 0.1637], ["Ga", 0.5, 0.3333, 0.1637], ["Ga", 0.6667, 0.6667, 0.1637], ["Ga", 0.8333, 1.0, 0.1637], ["Ga", 0.6667, 0.1667, 0.1637], ["Ga", 0.8333, 0.5, 0.1637], ["Ga", 0.0, 0.8333, 0.1637], ["Ga", 1.0, 0.3333, 0.1637], ["N", 0.0, 0.5, 0.1771], ["N", 0.1667, 0.8333, 0.1771], ["N", 0.0, 0.0, 0.1771], ["N", 0.1667, 0.3333, 0.1771], ["N", 0.3333, 0.6667, 0.1771], ["N", 0.3333, 0.1667, 0.1771], ["N", 0.5, 0.5, 0.1771], ["N", 0.6667, 0.8333, 0.1771], ["N", 0.5, 0.0, 0.1771], ["N", 0.6667, 0.3333, 0.1771], ["N", 0.8333, 0.6667, 0.1771], ["N", 0.8333, 0.1667, 0.1771], ["Ga", 0.0, 0.5, 0.2183], ["Ga", 0.1667, 0.8333, 0.2183], ["Ga", 0.0, 0.0, 0.2183], ["Ga", 0.1667, 0.3333, 0.2183], ["Ga", 0.3333, 0.6667, 0.2183], ["Ga", 0.3333, 0.1667, 0.2183], ["Ga", 0.5, 0.5, 0.2183], ["Ga", 0.6667, 0.8333, 0.2183], ["Ga", 0.5, 0.0, 0.2183], ["Ga", 0.6667, 0.3333, 0.2183], ["Ga", 0.8333, 0.6667, 0.2183], ["Ga", 0.8333, 0.1667, 0.2183], ["N", 0.1667, 0.6667, 0.2317], ["N", 0.3333, 1.0, 0.2317], ["N", 0.1667, 0.1667, 0.2317], ["N", 0.3333, 0.5, 0.2317], ["N", 0.5, 0.8333, 0.2317], ["N", 0.5, 0.3333, 0.2317], ["N", 0.6667, 0.6667, 0.2317], ["N", 0.8333, 1.0, 0.2317], ["N", 0.6667, 0.1667, 0.2317], ["N", 0.8333, 0.5, 0.2317], ["N", 0.0, 0.8333, 0.2317], ["N", 1.0, 0.3333, 0.2317], ["H", 0.3333, 1.0, 0.2531], ["H", 0.1667, 0.1667, 0.2531], ["H", 0.3333, 0.5, 0.2531], ["H", 0.5, 0.8333, 0.2531], ["H", 0.6667, 0.6667, 0.2531], ["H", 0.6667, 0.1667, 0.2531], ["H", 0.8333, 0.5, 0.2531], ["H", 0.0, 0.8333, 0.2531], ["H", 1.0, 0.3333, 0.2531], ["O", 0.0494, 0.1837, 0.7514], ["O", 0.149, 0.2182, 0.8102], ["La", 0.3891, 0.1703, 0.7137], ["O", 0.9292, 0.4944, 0.7789], ["Si", 0.868, 0.248, 0.8295], ["O", 0.101, 0.6531, 0.7047], ["O", 0.5469, 0.6671, 0.6728], ["La", 0.4656, 0.4693, 0.8988], ["O", 0.747, 0.2035, 0.738], ["O", 0.3663, 0.8801, 0.7868], ["Si", 0.5033, 0.3067, 0.9498], ["O", 0.5188, 0.3803, 0.6924], ["O", 0.3568, 0.1742, 0.9607], ["O", 0.9953, 0.9796, 0.6299], ["Si", 0.5839, 0.5034, 0.8339], ["O", 0.706, 0.5867, 0.8579], ["O", 0.6494, 0.4684, 0.807], ["O", 0.1483, 0.0241, 0.7329], ["O", 0.8336, 0.1208, 0.8526], ["La", 0.7374, 0.9803, 0.7284], ["La", 0.6923, 0.2679, 0.7799], ["O", 0.1268, 0.6943, 0.8102], ["O", 0.503, 0.1211, 0.8121], ["Si", 0.2495, 0.5336, 0.9429], ["La", 0.0195, 0.9906, 0.7875], ["O", 0.8156, 0.6708, 0.9626], ["La", 0.9594, 0.4236, 0.725], ["O", 0.2036, 0.3905, 0.9608], ["O", 0.9808, 0.9485, 0.8359], ["La", 0.6989, 0.177, 0.6576], ["O", 0.9789, 0.5274, 0.9666], ["O", 0.945, 0.9464, 0.9585], ["O", 0.294, 0.6243, 0.7848], ["O", 0.5817, 0.7929, 0.869], ["La", 0.3031, 0.7369, 0.7388], ["O", 0.6443, 0.1039, 0.8922], ["O", 0.2159, 0.3083, 0.8947], ["La", 0.0409, 0.2184, 0.662], ["O", 0.959, 0.0528, 0.7023], ["O", 0.7965, 0.5764, 0.7316], ["Si", 0.317, 0.4959, 0.6372], ["O", 0.2552, 0.4749, 0.6687], ["O", 0.3294, 0.1429, 0.6279], ["O", 0.8148, 0.0183, 0.9029], ["La", 0.0455, 0.1613, 0.9266], ["O", 0.9123, 0.3029, 0.6831], ["La", 0.8561, 0.3824, 0.936], ["O", 0.5243, 0.3084, 0.916], ["O", 0.9973, 0.5095, 0.6284], ["Si", 0.4692, 0.6853, 0.8467], ["O", 0.8056, 0.8139, 0.6688], ["Si", 0.2903, 0.7362, 0.8051], ["Si", 0.9289, 0.8316, 0.6468], ["La", 0.1842, 0.1487, 0.852], ["O", 0.3379, 0.8277, 0.9184], ["O", 0.1995, 0.4969, 0.7343], ["O", 0.5401, 0.6241, 0.8237], ["Si", 0.7995, 0.7957, 0.9494], ["O", 0.4443, 0.1104, 0.759], ["O", 0.67, 0.9544, 0.6786], ["La", 0.894, 0.5553, 0.8368], ["O", 0.3906, 0.5978, 0.9241], ["O", 0.6405, 0.3086, 0.9639], ["O", 0.9107, 0.7123, 0.7955], ["La", 0.1545, 0.8583, 0.8981], ["O", 0.2285, 0.8678, 0.627], ["O", 0.4594, 0.4929, 0.6272], ["O", 0.8536, 0.1689, 0.6287], ["O", 0.0283, 0.8038, 0.667], ["La", 0.6449, 0.5127, 0.6568], ["O", 0.1917, 0.8445, 0.9616], ["La", 0.9744, 0.7856, 0.7163], ["O", 0.0319, 0.643, 0.8755], ["Si", 0.3218, 0.8297, 0.9518], ["O", 0.8705, 0.1986, 0.959], ["O", 0.4758, 0.945, 0.963], ["O", 0.7579, 0.3051, 0.8374], ["O", 0.378, 0.7526, 0.8338], ["O", 0.3618, 0.5461, 0.8629], ["La", 0.1449, 0.6611, 0.6572], ["O", 0.2991, 0.6738, 0.9646], ["La", 0.677, 0.6203, 0.7649], ["O", 0.2202, 0.25, 0.7049], ["La", 0.14, 0.4857, 0.8767], ["O", 0.6546, 0.8386, 0.6284], ["O", 0.19, 0.3512, 0.6233], ["La", 0.8288, 0.8514, 0.8697], ["O", 0.3766, 0.0294, 0.6739], ["Si", 0.0914, 0.1298, 0.7235], ["O", 0.1023, 0.7542, 0.7562], ["O", 0.8442, 0.6945, 0.6264], ["La", 0.2306, 0.3873, 0.7776], ["La", 0.4019, 0.5112, 0.7095], ["O", 0.2346, 0.0214, 0.7993], ["O", 0.9246, 0.2848, 0.8968], ["La", 0.5774, 0.8629, 0.919], ["Si", 0.3782, 0.0369, 0.7893], ["O", 0.4646, 0.3634, 0.8501], ["O", 0.5038, 0.4506, 0.9596], ["O", 0.3007, 0.0266, 0.8687], ["O", 0.4395, 0.4433, 0.7541], ["Si", 0.3531, 0.0193, 0.6401], ["O", 0.049, 0.993, 0.8953], ["O", 0.6667, 0.3464, 0.6305], ["O", 0.4972, 0.0294, 0.6268], ["O", 0.1188, 0.5074, 0.9243], ["Si", 0.0144, 0.6637, 0.7822], ["Si", 0.6599, 0.8218, 0.6618], ["O", 0.8327, 0.1846, 0.7985], ["O", 0.5191, 0.7624, 0.7321], ["O", 0.7475, 0.7589, 0.9172], ["O", 0.0163, 0.3881, 0.8359], ["Si", 0.8006, 0.1368, 0.8855], ["La", 0.5258, 0.1747, 0.8602], ["O", 0.323, 0.6374, 0.6256], ["O", 0.8295, 0.854, 0.7513], ["O", 0.6714, 0.8176, 0.9626]]}, "definitions": "The barrier for holes is the channel's valence edge less the insulator's, and that for electrons is the insulator's conduction edge less the channel's. By our own rule, the glass's valence edge passes over one filled level for every 20 anions, which in oxides usually puts it 0.2 to 0.7 eV under the highest, and with nitrogen can put it further. Its conduction edge passes over up to as many empty levels that are spread over fewer than ten atoms.", "run_times": ["r²SCAN and HSE06 on the channel's crystal (4 atoms): 11 s on 16 vCPUs (Intel Xeon).", "melt, quench and vibrations of the glass with PET-MAD, 6 runs (100 atoms): 1,531 to 2,599 s each on 4 vCPUs (AMD EPYC).", "r²SCAN relaxation of the glass in the DFT code, 6 runs (100 atoms): 172 to 604 s each on 16 vCPUs (AMD EPYC, Intel Xeon).", "levels of the glass in the DFT code, once with HSE06 and twice with dielectric-dependent PBE0, 6 runs (100 atoms): 292 to 605 s each on 16 vCPUs (AMD EPYC, Intel Xeon).", "melt and quench of the insulator on the channel with PET-MAD, 10 runs (285 atoms): 724 to 1,860 s each on 16 vCPUs (AMD EPYC, Intel Xeon).", "r²SCAN relaxation of the stack in the DFT code, 10 runs (375 atoms): 488 to 1,026 s each on 16 vCPUs (AMD EPYC, Intel Xeon)."]}